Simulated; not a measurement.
{"formula": "Pd4CuSb", "space_group": "Cmmm", "property": "electric field gradients and quadrupole couplings", "method": {"name": "r²SCAN", "program": "our DFT code", "known_error": "In our tests on 74 crystals, 83 quadrupole couplings of various elements lay typically 10% from the measured ones, and within 25% four times in five, though small ones can be far off."}, "notes": ["The gradients are for atoms at rest. Vzz is the tensor's principal value of largest size. A coupling is the size of eQVzz/h, for the isotope's tabulated quadrupole moment Q (Stone, IAEA, INDC(NDS)-0833, 2021). A site's number counts its element's sites in the structure's order.", "Spin–orbit coupling is left out, which can move the gradients at and beside Sb. In our tests it moved some heavy elements' by next to nothing, and Bi's in Bi₂Se₃ by over half."], "caution": "Some of these results are doubtful; see the notes after them.", "structure": {"cell": {"a": 4.333, "b": 9.854, "c": 4.31}, "sites": [["Pd", "4i", 0, 0.3434, 0], ["Pd", "4j", 0, 0.1566, 0.5], ["Cu", "2a", 0, 0, 0], ["Sb", "2c", 0.5, 0, 0.5]], "relaxed_in": "r²SCAN", "starting_structure": "a calculated one from the Alexandria database"}, "values": {"sites": {"Pd1": {"Vzz_1e21_V_per_m2": 3.9, "asymmetry": 0.76, "isotope": "105Pd", "quadrupole_coupling_size_MHz": 62.2, "highest_NQR_line_MHz": 17.1}, "Pd2": {"Vzz_1e21_V_per_m2": -3.67, "asymmetry": 0.57, "isotope": "105Pd", "quadrupole_coupling_size_MHz": 58.6, "highest_NQR_line_MHz": 16.6}, "Cu": {"Vzz_1e21_V_per_m2": -2.18, "asymmetry": 0.19, "Vzz_axis": "along b", "isotope": "63Cu", "quadrupole_coupling_size_MHz": 11.6, "highest_NQR_line_MHz": 5.83}, "Sb": {"Vzz_1e21_V_per_m2": -1.06, "asymmetry": 0.91, "isotope": "121Sb", "quadrupole_coupling_size_MHz": 13.9, "highest_NQR_line_MHz": 3.73}}}, "ground_state": {"method": "r²SCAN", "program": "our DFT code", "energy_above_hull_meV_per_atom": 30, "magnetic_order": "none"}, "notes_on_the_results": {"notes": ["By Löwdin's projections, Cu's d orbitals hold 9.80 electrons, and dxy + dx²−y² − (dxz + dyz)/2 − dz² is −0.03, with z along the axis of Vzz. These counts move charge from anions to cations, so they compare only between sites with like neighbours, and to about 0.03 electron. A positive imbalance makes Vzz more positive, but uneven p orbitals, which aren't counted, often outweigh it.", "The gradient at Pd1 and Pd2 is what is left of large parts that cancel. In our repeats of gradients over 0.3 × 10²¹ V/m² that passed our other checks, our DFT code's and VASP's sizes differed by over a quarter at 3 of 36 sites of Pd and 12 of 55 of Pt.", "At Pd1, Pd2 and Sb, a coarser mesh of k-points may change the gradient by up to a quarter, or by 0.04 × 10²¹ V/m² where it is small.", "Where the asymmetry is near 1, Vzz's sign and axis say little."]}, "run_times": {"this_property": ["Our DFT code, r²SCAN single point with electric field gradients (6 atoms, 4,500 k-points): 21 s on 16 vCPUs (AMD EPYC).", "Our DFT code, r²SCAN single point with electric field gradients (6 atoms, 2,048 k-points): 38 s on 4 vCPUs (AMD EPYC).", "Our DFT code, r²SCAN single point (6 atoms, 900 k-points): 32 s on 4 vCPUs (AMD EPYC).", "Together these used 10 vCPU-minutes."]}}